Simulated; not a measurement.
{"formula": "CoIr4Al5", "space_group": "P4/mmm", "property": "magnetic moments under pressure", "method": {"name": "r²SCAN, from cells of slightly less and more volume with the shape and atoms relaxed, at 0 K", "program": "dft", "known_error": "In our tests of r²SCAN on three strongly magnetic metals, the net moment's fall with pressure was within 12% of the measured one in two of them, but three times too small in YFe₂, and in 29 crystals whose d ln m/d ln V was 1 or more, another meta-GGA found no magnetic order in half, and typically differed by a factor of two in the rest."}, "notes": ["The values leave out spin–orbit coupling.", "The remaining notes are on the crystal's structure and ground state.", "r²SCAN puts the magnetic metals Cr, Fe and Co too low in energy beside many of their compounds, so one that has been made can seem unstable, most of all where that element is among its competing phases.", "r²SCAN can give a metal moments that are too large, or that the real one lacks, and can choose the wrong order."], "caution": "Some of these results are doubtful; see the notes after them.", "structure": {"cell": {"a": 2.969, "c": 14.773}, "sites": [["Co", "1a", 0, 0, 0], ["Ir", "2g", 0, 0, 0.1942], ["Ir", "2g", 0, 0, 0.3982], ["Al", "1d", 0.5, 0.5, 0.5], ["Al", "2h", 0.5, 0.5, 0.0903], ["Al", "2h", 0.5, 0.5, 0.2949]], "relaxed_in": "r²SCAN", "starting_structure": "a calculated one from the Open Quantum Materials Database"}, "values": {"log_moment_slope_with_log_volume": null, "hydrostatic_bulk_modulus_GPa": null}, "ground_state": {"method": "r²SCAN", "program": "dft", "energy_above_hull_meV_per_atom": 6, "magnetic_order": "antiferromagnetic", "kind_of_order_is_decided_in_this_method": false}, "notes_on_the_results": {"notes": ["Under pressure the cell's shape doesn't follow smoothly, so the numbers that follow may be far off, and don't count as results. With 2% less and more volume (steps of 0.02 in ln V), and the shape and atoms relaxed, in the same magnetic order, the pressure changes by +4.94 and −4.49 GPa, which is a bulk modulus of 236 GPa. Each 1% of volume changes a by 0.34% and c by 0.32%. The integral of the spin density's size, which is 0.12 μB per atom, changes by −4.92% when squeezed and by +5.78% when stretched, so d ln m/d ln V is 2.67.", "The remaining notes are on the crystal's structure and ground state.", "The magnetic order is undecided, since the lowest states are too close to rank with confidence."]}, "run_times": {"this_property": ["r²SCAN relaxation in a fixed cell, 7 runs (20 atoms, 338 k-points, spin-polarised): from 32 s (3 steps) to 41 s (4 steps) on 16 vCPUs (AMD EPYC), summing to 4.0 min."]}}